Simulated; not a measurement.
{"formula": "CaWBO5", "space_group": "C2/c", "property": "relaxed structure and formation energy", "method": {"name": "r²SCAN+U (U = 3 eV on W)", "program": "dft", "known_error": "On oxides and halides with a U in our tests, it missed measured formation enthalpies by 0.03 eV per atom and volumes by 1% on average. Its competing phases and elements may have used any of our builds. Put on one zero, their energies agreed within 0.13 meV per atom in nine of ten, but about one magnetic run in fifty ended in another state."}, "notes": ["A learned potential took the relaxation's first steps, and DFT finished it. No distortion of lower symmetry was looked for, except any that an order of spins or orbitals brings, so the crystal may be unstable against one.", "The values with spin–orbit coupling rest on a further run, with no atom moved and the spins started along c. All the others leave it out.", "The hull is built from a list of measured and predicted phases of these elements, in the same method. Most of those were relaxed by a learned potential and then loosely by DFT, which in a few left the potential's cell as it was.", "The energies of the metals with a U, and of O₂, F₂ and Cl₂, each have a shift that is fitted to measured formation enthalpies.", "A label such as O1 counts that element's sites, in the structure's order.", "The formation energy is relative to fcc Ca, W's fitted energy, α-rhombohedral B and O₂'s fitted energy.", "Our list of phases has no other structure of this formula, so none was compared.", "Its gap is called direct or indirect in the zone of the magnetic cell, which is twice as large as the crystal's primitive cell and folds its bands.", "The formation energy isn't corrected for spin–orbit coupling.", "The gap in r²SCAN+U may be too narrow, but a U on Mo or W can also open a gap in a crystal that is really a metal.", "The magnetic orders were compared without spin–orbit coupling, which is strong on W, and can change which is lowest.", "r²SCAN+U can choose the wrong magnetic order, or give one to a crystal that really has none.", "A U can give moments to a compound with one d electron that really has none, as it does the metal SrVO₃, and VO₂, whose ions really pair."], "caution": "Some of these results are doubtful; see the notes after them.", "values": {"formation_energy_eV_per_atom": -2.65, "energy_above_hull_meV_per_atom": 110, "band_gap_eV": 1.35, "gap_is_direct": false, "least_direct_gap_eV": 1.46, "density_g_per_cm3": 5.99, "volume_Å3_per_atom": 10.91, "magnetic_order": "antiferromagnetic", "kind_of_order_is_decided_in_this_method": true, "net_moment_μB_per_formula_unit": 0.0, "band_gap_with_spin_orbit_eV": 1.26, "dimensions_of_bonding": 3, "is_polar": false, "nearest_neighbours_Å": {"B–O": 1.49, "W–O": 1.9, "Ca–O": 2.23}, "neighbours": {"Ca": "7 O (5 at 2.23 to 2.39 and 2 at 2.75 Å) [2 more O at 3.26 Å]", "W": "6 O (2 at 1.90, 2 at 1.97 and 2 at 2.02 Å) [WO₆ octahedron, angles 86 to 94°]", "B": "4 O (2 at 1.49 and 2 at 1.51 Å)", "O1": "2 W at 1.90 Å (141° apart) and 1 Ca at 2.23 Å", "O2": "1 B at 1.49 Å, 1 W at 2.02 Å (B–O–W 130°) and 2 Ca at 2.39 and 2.75 Å", "O3": "1 B at 1.51 Å, 1 W at 1.97 Å (B–O–W 147°) and 1 Ca at 2.30 Å"}, "shortest_distances_of_other_pairs_Å": {"Ca–B": 2.9, "Ca–W": 3.23, "W–W": 3.58, "Ca–Ca": 3.99}, "lowest_mixture_of_other_formulas": [{"formula": "CaWO4", "space_group": "I4_1/a", "share_of_atoms": 0.562, "formation_energy_eV_per_atom": -2.815, "structure_is_from": "the Materials Project"}, {"formula": "CaB4O7", "space_group": "P2_1/c", "share_of_atoms": 0.375, "formation_energy_eV_per_atom": -2.888, "structure_is_from": "the Materials Project"}, {"formula": "WO2", "space_group": "P4_2/mnm", "share_of_atoms": 0.047, "formation_energy_eV_per_atom": -1.988, "structure_is_from": "the Materials Project"}, {"formula": "W", "share_of_atoms": 0.016}], "energy_above_that_mixture_meV_per_atom": 110}, "structure": {"cell": {"a": 6.366, "b": 8.403, "c": 7.167, "beta": 114.35}, "sites": [["Ca", "4e", 0, 0.3418, 0.25], ["W", "4a", 0, 0, 0], ["B", "4e", 0, 0.6871, 0.25], ["O", "4e", 0, 0.0763, 0.25], ["O", "8f", 0.0972, 0.2156, 0.6311], ["O", "8f", 0.1796, 0.4232, 0.8953]], "relaxed_in": "r²SCAN+U (U = 3 eV on W)", "before_relaxation": {"source": "a calculated one from the Alexandria database", "space_group": "C2/c", "cell": {"a": 6.467, "b": 8.506, "c": 7.281, "beta": 114.4}, "sites": [["Ca", "4e", 0, 0.3426, 0.25], ["W", "4a", 0, 0, 0], ["B", "4e", 0, 0.6866, 0.25], ["O", "4e", 0, 0.0804, 0.25], ["O", "8f", 0.0967, 0.2165, 0.632], ["O", "8f", 0.1782, 0.4242, 0.8935]]}}, "notes_on_the_results": {"notes": ["Through its 7 O, Ca shares edges with 2 Ca, 4 W and 1 B, and corners with 4 B. Through its 6 O, W shares edges with 4 Ca, and corners with 2 W (W–O–W 141°) and 4 B. Through its 4 O, B shares an edge with 1 Ca, and corners with 4 Ca and 4 W.", "The lowest calculated mixture of competing phases rests on the fitted energy of W, with which that metal's compounds are usually off by 0.1 eV for each of its atoms, and seldom by over 0.3. Alloys and other metal-rich compounds of W are left out in r²SCAN+U, and one of them might lower the mixture.", "Occupations of the d shells' natural orbitals, out of 1 for each spin, with U = 3 eV on W: W, majority 0.96, 0.38, 0.36, 0.31, 0.29 and minority 0.36, 0.35, 0.28, 0.25, 0.20.", "The electrons with a U may settle in several states, and this is the lowest that a search found in this cell."]}, "run_times": {"relaxation_and_ground_state": ["The learned potential PET-MAD, first guess at the structure, which DFT may not use (16 atoms): 13 s on 4 vCPUs (Intel Xeon).", "r²SCAN+U single point, 8 runs: from 10 s (16 atoms, 48 k-points, light settings) to 21 s (32 atoms, 20 k-points, spin-polarised, light settings) on 4 vCPUs (AMD EPYC), summing to 2.1 min.", "r²SCAN+U single point, 11 runs (spin-polarised): from 8 s (32 atoms, 24 k-points, light settings) to 24 s (32 atoms, 120 k-points) on 16 vCPUs (AMD EPYC), summing to 2.4 min.", "r²SCAN+U search for the lowest filling of the orbitals, 2 runs (spin-polarised, light settings): 33 s (32 atoms, 8 k-points) and 83 s (16 atoms, 18 k-points) on 4 vCPUs (AMD EPYC).", "r²SCAN+U relaxation (16 atoms, 120 k-points, spin-polarised, 8 steps): 17 s on 16 vCPUs (AMD EPYC).", "r²SCAN+U single point with band energies, 3 runs (32 atoms, spin-polarised): from 14 s (20 k-points, bands at 13 k-points) to 39 s (120 k-points, bands at 74 k-points) on 16 vCPUs (AMD EPYC), summing to 75 s.", "r²SCAN+U+SOC single point with band energies (32 atoms, 20 k-points, bands at 13 k-points): 43 s on 16 vCPUs (AMD EPYC).", "Together these used 91 vCPU-minutes."]}}